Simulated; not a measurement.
{"formula": "Rb2EuMgSb2", "space_group": "P-4m2", "property": "effective masses", "method": {"name": "r²SCAN+rVV10 without spin–orbit coupling or phonons, as the bare bands' conductivity masses, averaged over each edge's carriers at 300 K", "program": "The DFT code and BoltzTraP2 26.3.1", "known_error": "We have no test on magnets or on bands as narrow as its holes', whose masses depend strongly on the functional, and whose real carriers often hop as small polarons."}, "notes": ["A carrier's mass is the harmonic mean over directions.", "The distance to the next band is the least at one k-point, among the states within 0.1 eV of the edge.", "The moments are held in their order, which a real crystal may have lost at 300 K. Another order, even of nearly the same energy, can halve or double a heavy mass.", "Values are capped at 50 mₑ. A heavier mass is only rough, and the interpolation's noise can make it far too light.", "r²SCAN+rVV10 puts europium's filled 4f states too high, so the holes here may be theirs where a real crystal's aren't.", "The remaining notes are on the crystal's structure and ground state.", "r²SCAN can make the volume of a compound of divalent Eu 5% too small.", "r²SCAN puts europium's filled 4f states too high, so the real gap may be much wider than r²SCAN's.", "The ground state's two gaps alone don't show whether spin–orbit coupling has inverted the bands.", "With spin–orbit coupling a gap in r²SCAN+rVV10 is usually too narrow, unless the bands are inverted, so it needn't be nearer the real one than the gap without.", "r²SCAN+rVV10 can choose the wrong magnetic order, or give one to a crystal that really has none."], "caution": "Some of these results are doubtful; see the notes after them.", "structure": {"cell": {"a": 5.161, "c": 8.558}, "sites": [["Rb", "2g", 0, 0.5, 0.3595], ["Eu", "1a", 0, 0, 0], ["Mg", "1b", 0.5, 0.5, 0], ["Sb", "2g", 0, 0.5, 0.7981]], "relaxed_in": "r²SCAN+rVV10", "starting_structure": "a calculated one from the Open Quantum Materials Database"}, "values": {"electron_mass_mₑ": 0.32, "electron_masses_by_direction_mₑ": {"in the ab plane": 0.29, "along c": 0.39}, "electron_density_of_states_mass_mₑ": 0.32, "effective_density_of_conduction_states_at_300_K_per_cm3": 4.6e+18, "distance_to_the_next_conduction_band_of_its_spin_eV": 0.2, "hole_mass_mₑ": "over 50", "hole_masses_by_direction_mₑ": {"in the ab plane": "over 50", "along c": "over 50"}, "hole_density_of_states_mass_mₑ": 47, "effective_density_of_valence_states_at_300_K_per_cm3": 8.1e+21, "distance_to_the_next_valence_band_of_its_spin_eV": 0.0}, "ground_state": {"method": "r²SCAN+rVV10", "program": "dft", "energy_above_hull_meV_per_atom": 19, "magnetic_order": "antiferromagnetic"}, "notes_on_the_results": {"notes": ["Spin–orbit coupling, which is left out, takes much of r²SCAN+rVV10's gap, so the real masses may be far from these, and even several times lighter.", "Holes: 160 mₑ in the ab plane and 330 along c, with a harmonic mean of 190. Their density-of-states mass, with all bands and valleys, is 47.0 mₑ. At the edge's own wavevector, the next band of its spin lies 0.03 eV lower. Among the states within 0.1 eV of the edge, that vertical distance falls to zero.", "The gap of these bands, 0.34 eV, is well under HSE06's, 1.49, so a light band's mass is probably too light.", "The magnetic cell is twice as large as the crystal's primitive cell. That folds the bands, so the next band can be the same one, brought from another wavevector."]}, "run_times": {"this_property": ["r²SCAN+rVV10 single point with band energies, 7 runs (12 atoms, 96 k-points, spin-polarised): from 8 s (bands at 1 k-point) to 2.9 min (bands at 320 k-points) on 16 vCPUs, summing to 8.8 min.", "BoltzTraP2, band interpolation and Boltzmann transport (12 atoms, 20 bands, 152 irreducible k-points): 6 s on 4 vCPUs (Intel Xeon).", "Together these used 2.4 vCPU-hours."]}}